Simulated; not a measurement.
{"formula": "Sr6PtAs2N", "space_group": "P2_1/c", "property": "relaxed structure and formation energy", "method": {"name": "r²SCAN+rVV10", "program": "our DFT code"}, "notes": ["A learned potential took the relaxation's first steps, and DFT finished it. No distortion of lower symmetry was looked for, except any that an order of spins or orbitals brings, so the crystal may be unstable against one.", "The values with spin–orbit coupling rest on a further run, with no atom moved and the spins started along c. All the others leave it out. In our tests on six compounds, our DFT code and VASP differed by 0.01 eV per atom on average in the coupling's effect on the formation energy.", "In our tests the cohesive energies of 22 transition metals missed by 0.4 eV per atom on average, and a compound carries its elements' errors in proportion.", "A label such as Sr1 counts that element's sites, in the structure's order.", "The formation energy is relative to fcc Sr (ferromagnetic in r²SCAN+rVV10, unlike the real metal; the moments lower that metal by about 8 meV per Sr atom), fcc Pt, grey As and N₂ molecules.", "Our list of phases has no other structure of this formula, so none was compared.", "Its gap is called direct or indirect in the zone of the magnetic cell, which is twice as large as the crystal's primitive cell and folds its bands.", "r²SCAN+rVV10 can choose the wrong magnetic order, or give one to a crystal that really has none."], "caution": "Some of these results are doubtful; see the notes after them.", "structure": {"cell": {"a": 7.193, "b": 7.907, "c": 12.512, "beta": 124.12}, "sites": [["Sr", "4e", 0.1408, 0.1737, 0.4392], ["Sr", "4e", 0.2721, 0.7083, 0.4396], ["Sr", "4e", 0.3921, 0.0457, 0.2676], ["Pt", "2a", 0, 0, 0], ["As", "4e", 0.2157, 0.0892, 0.7505], ["N", "2d", 0.5, 0, 0.5]], "relaxed_in": "r²SCAN+rVV10", "before_relaxation": {"source": "a calculated one from the Alexandria database", "space_group": "P2_1/c", "cell": {"a": 7.271, "b": 7.967, "c": 12.716, "beta": 124.09}, "sites": [["Sr", "4e", 0.1414, 0.1732, 0.4387], ["Sr", "4e", 0.2717, 0.7075, 0.4388], ["Sr", "4e", 0.392, 0.0449, 0.2679], ["Pt", "2a", 0, 0, 0], ["As", "4e", 0.2158, 0.0888, 0.75], ["N", "2d", 0.5, 0, 0.5]]}}, "values": {"formation_energy_eV_per_atom": -1.016, "energy_above_hull_meV_per_atom": 84, "cohesive_energy_eV_per_atom": 3.89, "band_gap_eV": 0.33, "gap_is_direct": false, "least_direct_gap_eV": 0.36, "density_g_per_cm3": 4.99, "volume_Å3_per_atom": 29.46, "magnetic_order": "antiferromagnetic", "kind_of_order_is_decided_in_this_method": true, "net_moment_μB_per_formula_unit": 0.0, "formation_energy_with_spin_orbit_eV_per_atom": -1.0, "band_gap_with_spin_orbit_eV": 0.31, "dimensions_of_bonding": 3, "is_polar": false, "nearest_neighbours_Å": {"Sr–N": 2.58, "Sr–Pt": 2.95, "Sr–As": 3.11}, "neighbours": {"Sr1": "1 N at 2.63 Å, 1 Pt at 3.02 Å, 3 As (1 at 3.11, 1 at 3.29 and 1 at 3.68 Å) and 4 Sr at 3.64 to 3.80 Å", "Sr2": "1 N at 2.68 Å, 1 Pt at 2.96 Å, 3 As (1 at 3.20, 1 at 3.34 and 1 at 3.67 Å) and 4 Sr at 3.62 to 3.82 Å", "Sr3": "1 N at 2.58 Å, 1 Pt at 2.95 Å and 2 As at 3.11 and 3.14 Å", "Pt": "6 Sr (2 at 2.95, 2 at 2.96 and 2 at 3.02 Å) [octahedron, angles 86 to 94°]", "As": "8 Sr at 3.11 to 3.68 Å", "N": "6 Sr (2 at 2.58, 2 at 2.63 and 2 at 2.68 Å) [NSr₆ octahedron, angles 87 to 93°]"}, "lowest_mixture_of_other_formulas": [{"formula": "Sr3AsN", "space_group": "Pnma", "share_of_atoms": 0.5, "formation_energy_eV_per_atom": -1.138, "structure_is_by_analogy": true}, {"formula": "Sr3As2", "space_group": "Pnma", "share_of_atoms": 0.25, "formation_energy_eV_per_atom": -1.357, "structure_is_by_analogy": true}, {"formula": "Sr3Pt2", "space_group": "R-3", "share_of_atoms": 0.25, "formation_energy_eV_per_atom": -0.769, "structure_is_from": "the Materials Project"}], "energy_above_that_mixture_meV_per_atom": 84}, "notes_on_the_results": {"notes": ["The hull is built from a list of measured and predicted phases of these elements, in the same method. Most of those were relaxed by a learned potential and then loosely by DFT, which in a few left the potential's cell as it was. Unlike the crystal, the competing phases and elements weren't searched for opposed orders of spins that no one atom holds, which could lower some of them.", "Through its 3 As and 1 N, Sr1 shares edges with 6 Sr, and corners with 14 Sr (Sr–As/N–Sr 72 to 180°). Through its 3 As and 1 N, Sr2 shares edges with 5 Sr, and corners with 16 Sr (Sr–N/As–Sr 72 to 180°). Through its 2 As and 1 N, Sr3 shares edges with 3 Sr, and corners with 13 Sr (Sr–N/As–Sr 74 to 180°). That count leaves out Pt.", "Each spin is spread over several atoms or lies between them. The spin density's absolute value adds up to 0.93 μB per formula unit, and the moments within atomic spheres, without their signs, to 0.13. The state that counts as parallel spins has a net moment of 1.00 μB per formula unit.", "Spin–orbit coupling changes the gap by at most a third, and on average narrows the direct gaps by under a third of the least one, so the bands are taken not to be inverted by it. Its band edges weren't searched for again with spin–orbit coupling, so its gap with that may be too wide."], "on_the_method": {"known_error": "On compounds with a large volume per atom in our tests, it missed measured formation enthalpies by 0.06 eV per atom and volumes by 1.7% on average. Its competing phases and elements may have used any of our builds. Put on one zero, their energies agreed within 0.13 meV per atom in nine of ten, but about one magnetic run in fifty ended in another state."}}, "run_times": {"relaxation_and_ground_state": ["The learned potential PET-MAD, first guess at the structure, which DFT may not use (20 atoms): 14 s on 4 vCPUs (AMD EPYC).", "Our DFT code, r²SCAN+rVV10 single point, 16 runs: from 11 s (20 atoms, 36 k-points, light settings) to 2.0 min (40 atoms, 16 k-points, spin-polarised, light settings) on 16 vCPUs, summing to 9.7 min.", "Our DFT code, r²SCAN+rVV10 relaxation, 3 runs (20 atoms): from 16 s (36 k-points, 4 steps) to 38 s (36 k-points, spin-polarised, 5 steps) on 16 vCPUs (Intel Xeon), summing to 71 s.", "Our DFT code, r²SCAN+rVV10 single point, 35 runs (spin-polarised): from 15 s (20 atoms, 12 k-points, light settings) to 10 min (40 atoms, 36 k-points) on 4 vCPUs (Intel Xeon), summing to 78 min.", "Our DFT code, r²SCAN+rVV10 single point, 4 runs (40 atoms, spin-polarised): from 58 s (36 k-points) to 18 min (80 k-points) on 16 vCPUs (Intel Xeon), summing to 23 min.", "Our DFT code, r²SCAN+rVV10 single point with band energies, 4 runs (40 atoms, spin-polarised): from 80 s (36 k-points, bands at 15 k-points) to 4.1 min (36 k-points, bands at 53 k-points) on 16 vCPUs (Intel Xeon), summing to 10 min.", "Our DFT code, r²SCAN+rVV10+SOC single point with band energies (40 atoms, 12 k-points, bands at 13 k-points): 47 min on 16 vCPUs (Intel Xeon).", "Together these used 29 vCPU-hours."]}}